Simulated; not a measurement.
{"formula": "CsHf2Br9", "space_group": "P2/c", "property": "relaxed structure and formation energy", "method": {"name": "r²SCAN+rVV10", "program": "dft", "known_error": "On compounds with a large volume per atom in our tests, it missed measured formation enthalpies by 0.06 eV per atom and volumes by 1.7% on average. Its competing phases and elements may have used any of our builds. Put on one zero, their energies agreed within 0.13 meV per atom in nine of ten, but about one magnetic run in fifty ended in another state."}, "notes": ["A learned potential took the relaxation's first steps, and DFT finished it. No distortion of lower symmetry was looked for, except any that an order of spins or orbitals brings, so the crystal may be unstable against one.", "The values with spin–orbit coupling rest on a further run, with no atom moved. All the others leave it out.", "The hull is built from a list of measured and predicted phases of these elements, in the same method. Most of those were relaxed by a learned potential and then loosely by DFT, which in a few left the potential's cell as it was.", "In our tests the cohesive energies of 22 transition metals missed by 0.4 eV per atom on average, and a compound carries its elements' errors in proportion.", "A label such as Br1 counts that element's sites, in the structure's order.", "The formation energy is relative to bcc Cs, hcp Hf and solid Br₂.", "Our list of phases has no other structure of this formula, so none was compared.", "The gap of a halide in r²SCAN+rVV10 is typically 25 to 35% too narrow, by our tests."], "values": {"formation_energy_eV_per_atom": -1.703, "energy_above_hull_meV_per_atom": 0, "cohesive_energy_eV_per_atom": 3.99, "band_gap_eV": 3.38, "gap_is_direct": false, "least_direct_gap_eV": 3.49, "density_g_per_cm3": 5.06, "volume_Å3_per_atom": 33.05, "magnetic_order": "none", "formation_energy_with_spin_orbit_eV_per_atom": -1.7, "band_gap_with_spin_orbit_eV": 3.32, "least_direct_gap_with_spin_orbit_eV": 3.39, "dimensions_of_bonding": 3, "is_polar": false, "nearest_neighbours_Å": {"Hf–Br": 2.49, "Cs–Br": 3.74}, "neighbours": {"Cs": "12 Br at 3.74 to 3.98 Å [CsBr₁₂ anticuboctahedron]", "Hf": "6 Br at 2.49 to 2.76 Å [HfBr₆ octahedron, uneven bonds, angles 80 to 98°]", "Br1": "2 Hf at 2.72 Å (85° apart)", "Br2 and Br3": "1 Hf at 2.52 Å and 2 Cs at 3.80 to 3.89 Å", "Br4": "1 Hf at 2.49 Å and 1 Cs at 3.74 Å", "Br5": "2 Hf at 2.73 and 2.76 Å (84° apart) and 1 Cs at 3.98 Å"}, "shortest_distances_of_other_pairs_Å": {"Hf–Hf": 3.66}, "lowest_mixture_of_other_formulas": [{"formula": "HfBr4", "space_group": "P2/c", "share_of_atoms": 0.625, "formation_energy_eV_per_atom": -1.57, "structure_is_by_analogy": true}, {"formula": "Cs2HfBr6", "space_group": "Fm-3m", "share_of_atoms": 0.375, "formation_energy_eV_per_atom": -1.926, "structure_is_from": "the Materials Project"}], "energy_above_that_mixture_meV_per_atom": 0}, "structure": {"cell": {"a": 9.946, "b": 6.662, "c": 12.976, "beta": 112.69}, "sites": [["Cs", "2e", 0, 0.0915, 0.25], ["Hf", "4g", 0.3244, 0.2477, 0.6314], ["Br", "2f", 0.5, 0.4505, 0.25], ["Br", "4g", 0.1058, 0.4015, 0.6535], ["Br", "4g", 0.2039, 0.0823, 0.0536], ["Br", "4g", 0.2961, 0.4075, 0.4506], ["Br", "4g", 0.4112, 0.0909, 0.8439]], "relaxed_in": "r²SCAN+rVV10", "before_relaxation": {"source": "a calculated one from the Materials Project", "space_group": "P2/c", "cell": {"a": 10.176, "b": 6.882, "c": 13.248, "beta": 113.3}, "sites": [["Cs", "2e", 0, 0.0914, 0.25], ["Hf", "4g", 0.3253, 0.2453, 0.6334], ["Br", "2f", 0.5, 0.4631, 0.25], ["Br", "4g", 0.1126, 0.394, 0.6556], ["Br", "4g", 0.2073, 0.0744, 0.0572], ["Br", "4g", 0.2942, 0.4004, 0.4556], ["Br", "4g", 0.4154, 0.0943, 0.8428]]}}, "notes_on_the_results": {"notes": ["Through its 6 Br, Hf shares a face with 1 Hf. That count leaves out Cs.", "No moments survive from a start with parallel spins.", "The band gap is indirect, from a point near k = (0, 0.4, 0) to the zone-boundary point k = (0.5, 0, 0). The least direct gap lies at a point near k = (0.5, 0.25, 0). Here k is in the reciprocal axes of the conventional cell."]}, "run_times": {"relaxation_and_ground_state": ["The learned potential PET-MAD, first guess at the structure, which DFT may not use (24 atoms): 14 s on 4 vCPUs (Intel Xeon).", "r²SCAN+rVV10 single point, 2 runs (24 atoms): 14 s (12 k-points, spin-polarised) and 17 s (50 k-points) on 16 vCPUs (AMD EPYC).", "r²SCAN+rVV10 single point (24 atoms, 9 k-points): 22 s on 4 vCPUs (AMD EPYC).", "r²SCAN+rVV10 relaxation (24 atoms, 12 k-points, 5 steps): 15 s on 16 vCPUs (AMD EPYC).", "r²SCAN+rVV10 single point with band energies, 3 runs (24 atoms, 12 k-points): from 10 s (bands at 9 k-points) to 32 s (bands at 45 k-points) on 16 vCPUs (AMD EPYC), summing to 65 s.", "r²SCAN+rVV10+SOC single point with band energies (24 atoms, 9 k-points, bands at 14 k-points): 31 s on 16 vCPUs (Intel Xeon).", "Together these used 40 vCPU-minutes."]}}